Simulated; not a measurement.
{"series": "The resistivity of foreign atoms on the Si site of Zr2Si", "what_changes": "the foreign element", "about": "These values are gathered from the members' own records, and the series may have further members that aren't given here. A pair of members is compared in the methods that have both. The methods disagree on it if two put it in opposite orders, each by more than any stated margin, and it's otherwise too close to tell if one is within that margin. Signs are counted likewise. A percentage is null where the mean size is within the margin. Agreement between methods doesn't show that they're right.", "quantities": [{"quantity": "the added resistivity in the dilute limit, in µΩ·cm per at.%, as a mean over directions", "methods_and_checks": ["The cold residual resistivity of a lone relaxed defect, by plane-wave PAW DFT, with no spin–orbit coupling. This method passed its lab check on elemental metals. The main method differed from the measured residual resistivities of 67 solutes and vacancies, in 12 elemental metals, by 30% on average, where our limit for passing is 35%. The 6 vacancies were off by a factor of 1.6 on average (5 too high), and the 12 solutes in cobalt by a factor of 1.6 on average (11 too low). The worst was a magnetic solute, too low by a factor of 4.9 in r²SCAN, but within a quarter in three other functionals. The main method differed from 6 less certain values, among them Ru's only two, by a factor of 2.3 on average. We found no measurement for Rh, Ir or a compound."], "members": [{"member": "C", "r²SCAN": 7.16, "PBEsol": 5.62, "RPBE": 7.57, "LAK": 8.1}, {"member": "N bound to a vacancy on the Si site", "r²SCAN": 11.9, "PBEsol": 9.45, "RPBE": 12.3, "LAK": 13.7}, {"member": "O bound to a vacancy on the Si site", "r²SCAN": 33.7, "PBEsol": 29.2, "RPBE": 32.1, "LAK": 37.2}, {"member": "Cl", "r²SCAN": 12.4, "PBEsol": 10.4, "RPBE": 11.6, "LAK": 14.6}], "agreement": {"margin": 0.1, "all methods": {"on_each_member's_sign": {"agree": 4, "disagree": 0}, "on_each_pair's_order": {"agree": 5, "disagree": 1}}, "PBEsol against r²SCAN": {"on_each_member's_sign": {"agree": 4, "disagree": 0}, "on_each_pair's_order": {"agree": 6, "disagree": 0}, "mean_difference": -2.62, "mean_absolute_difference_as_percent_of_the_mean_size": 16.1, "mean_absolute_difference_in_changes_between_members_as_percent_of_their_mean_size": 11.6}, "RPBE against r²SCAN": {"on_each_member's_sign": {"agree": 4, "disagree": 0}, "on_each_pair's_order": {"agree": 5, "disagree": 1}, "mean_difference": -0.398, "mean_absolute_difference_as_percent_of_the_mean_size": 4.9, "mean_absolute_difference_in_changes_between_members_as_percent_of_their_mean_size": 9.0}, "LAK against r²SCAN": {"on_each_member's_sign": {"agree": 4, "disagree": 0}, "on_each_pair's_order": {"agree": 6, "disagree": 0}, "mean_difference": 2.11, "mean_absolute_difference_as_percent_of_the_mean_size": 13.0, "mean_absolute_difference_in_changes_between_members_as_percent_of_their_mean_size": 10.1}}}]}